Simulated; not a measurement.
{"formula": "Mn3Cu4Ge2", "space_group": "P-62m", "property": "magnetic ground state among collinear orders", "method": {"name": "r²SCAN", "program": "dft", "known_error": "On metals of V to Ni other than oxides and halides in our tests, it told rightly whether a magnet has a net moment or is an antiferromagnet in 82 of 96, made strong magnets' net moments 14% too large on average, and gave moments to 13 of 22 that have no magnetic order. Its competing phases and elements may have used any of our builds. Put on one zero, their energies agreed within 0.13 meV per atom in nine of ten, but about one magnetic run in fifty ended in another state."}, "notes": ["The moments are spins alone, and a site's is that within a sphere whose radius is about 0.4 of its atom's shortest bond.", "A label such as Cu1 counts that element's sites, in the structure's order.", "The polarisation is averaged over about 0.1 eV.", "Moments that are too large can reverse the polarisation's sign, as they do in iron.", "In our tests r²SCAN made most magnetic metals' net moments too large, a few by over half. A weak moment can be several times too large, and even a large one may not be real.", "r²SCAN's large moments on Mn made several metals' volumes over 5% too large in our tests."], "caution": "Some of these results are doubtful; see the notes after them.", "values": {"magnetic_order": "ferromagnetic", "kind_of_order_is_decided_in_this_method": true, "net_moment_μB_per_formula_unit": 10.71, "magnetisation_T": 1.04, "site_moments_μB": {"Mn": 3.62, "Cu1": 0.1, "Ge": -0.12}, "spin_polarisation_at_fermi_level_percent": 9, "list_of_orders": [{"order": "parallel spins", "energy_meV_per_magnetic_atom": 0}, {"order": "spins opposed in half of the Mn–Mn pairs at 2.82 Å, none at 3.86 Å and none at 4.42 Å", "energy_meV_per_magnetic_atom": 32}, {"order": "spins opposed in none of the Mn–Mn pairs at 2.82 Å, 2/3 at 3.86 Å and none at 4.42 Å", "energy_meV_per_magnetic_atom": 63}, {"order": "spins opposed in none of the Mn–Mn pairs at 2.82 Å, 1/3 at 3.86 Å and 2/3 at 4.42 Å", "energy_meV_per_magnetic_atom": 78}, {"order": "spins opposed in all of the Mn–Mn pairs at 2.82 Å, none at 3.86 Å and none at 4.42 Å", "energy_meV_per_magnetic_atom": 88}]}, "structure": {"cell": {"a": 6.979, "c": 2.834}, "sites": [["Mn", "3f", 0.3652, 0, 0], ["Cu", "1a", 0, 0, 0], ["Cu", "3g", 0.7071, 0, 0.5], ["Ge", "2d", "1/3", "2/3", 0.5]], "relaxed_in": "r²SCAN", "starting_structure": "a calculated one from the Alexandria database"}, "ground_state": {"method": "r²SCAN", "program": "dft", "energy_above_hull_meV_per_atom": 56}, "notes_on_the_results": {"notes": ["By their coarse meshes of k-points, the list's energies can be several meV off.", "This is the lowest state found from nine collinear starts. The list's distances and energies, per Mn, are from rougher runs with fewer k-points, on the structure relaxed from parallel spins. With the two compared states relaxed and with the full k-points, the best other state of short period (spins opposed in none of the pairs at 2.82 Å, 2/3 at 3.86 Å and none at 4.42 Å) lies 58 meV per Mn higher. An order that turns over less often, as with two layers up and two down, or unevenly, as with one spin in four, lies closer to parallel spins, at +28 meV per Mn with the full k-points, but isn't counted as the best other state. The list leaves out further states, from +96 up."]}}